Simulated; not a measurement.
{"formula": "Ac2OsO6", "space_group": "P2_1/c", "property": "magnetic ordering temperature, exchange couplings and magnons", "method": {"name": "r²SCAN fit to collinear orders' energies, with a classical Monte Carlo", "program": "The DFT code and UppASD 6.0.2", "known_error": "On insulators in our tests, it came within a quarter of the measured ordering temperature for 8 of 17, and was mostly too high."}, "notes": ["These values belong to the calculated collinear order, which may well not be the real one, and another order would have others.", "The couplings are from the energies of collinear orders, with the relaxed crystal held. 18 runs were made, in cells of up to 36 atoms. The k-meshes have 36 to 60 points.", "The Curie–Weiss temperature is much rougher than an ordering temperature, and can have the wrong sign where couplings compete.", "A coupling's neighbours are the number of such pairs that an atom of its first site has, on average.", "With the same couplings, quantum spins S would have mean-field and Curie–Weiss temperatures (S + 1)/S times as large as these classical ones.", "The values leave out spin–orbit coupling.", "The remaining notes are on the crystal's structure and ground state.", "The magnetic orders were compared without spin–orbit coupling, which is strong on Os, and can change which is lowest.", "r²SCAN can choose the wrong magnetic order, or give one to a crystal that really has none."], "caution": "Some of these results are doubtful; see the notes after them.", "structure": {"cell": {"a": 5.666, "b": 6.532, "c": 9.118, "beta": 122}, "sites": [["Ac", "4e", 0.2865, 0.0909, 0.7469], ["Os", "2a", 0, 0, 0], ["O", "4e", 0.1165, 0.0449, 0.234], ["O", "4e", 0.1886, 0.7416, 0.0603], ["O", "4e", 0.3385, 0.1452, 0.0457]], "relaxed_in": "r²SCAN", "starting_structure": "a calculated one from the Alexandria database"}, "values": {"neel_temperature_K": null, "mean_field_temperature_K": null, "curie_weiss_temperature_K": -17, "model_keeps_the_order": null, "magnon_bandwidth_meV": null, "mean_spins_with_what_they_induce_μB": {"Os": 2.0}, "chief_couplings": [{"pair": "Os–Os", "distance_Å": 5.61, "neighbours": 4, "spins": "opposed", "J_meV": -0.11}, {"pair": "Os–Os", "distance_Å": 5.67, "neighbours": 2, "spins": "parallel", "J_meV": -0.14}, {"pair": "Os–Os", "distance_Å": 6.01, "neighbours": 4, "spins": "opposed", "J_meV": -1.11}, {"pair": "Os–Os", "distance_Å": 6.53, "neighbours": 2, "spins": "parallel", "J_meV": 0.52}, {"pair": "Os–Os", "distance_Å": 7.78, "neighbours": 2, "spins": "parallel", "J_meV": -0.04}, {"pair": "Os–Os", "distance_Å": 8.65, "neighbours": 2, "spins": "parallel", "J_meV": -0.07}]}, "ground_state": {"method": "r²SCAN", "program": "dft", "energy_above_hull_meV_per_atom": 6, "magnetic_order": "antiferromagnetic"}, "notes_on_the_results": {"notes": ["They are fitted to E = −Σ J e·e over pairs of unit vectors, so a positive J favours parallel spins. There are 7 couplings, out to 9.1 Å, which take in those of longer bonds. Of the couplings, 1 is too small to tell from none, and taken as none. The fit has no separate term for one bond within that reach, at 8.65 Å, so its coupling is either missing or taken in by others. The fit misses the energies by 0.04 meV per spin, where those energies span 5.0 meV per spin.", "All of one atom's couplings add up to: Os +5.45 meV. In such a sum each counts as positive where it favours this order. In the model, parallel spins lie 4.9 meV per spin above this order, with the structure held.", "Cooled in UppASD, the model ends in another collinear order, 0.04 meV per spin below this order. That gain is 1.5% of the cooled state's energy. In that state the Os–Os pairs at 5.61 Å that are opposed in this order have a mean cosine of +1.00, and the Os–Os pairs at 5.67 Å that are parallel in this order have a mean cosine of −1.00. The gain is under twice what the fit misses its own energies by, so it doesn't show which state is really lower.", "In a classical Monte Carlo (UppASD) the cooled state orders at 12 K, against 21 K in mean field. Since that state isn't the collinear order that was calculated, neither of its temperatures is given as a value. In one direction its order has next to no stiffness, since its layers or chains are hardly coupled or since couplings cancel, and a lone layer or chain of such spins never quite orders. So the Monte Carlo's figure is only an estimate: the temperature at which the order spreads across the finite sample that was simulated, or across one of its layers. Whether and where the real crystal orders would depend on its anisotropy and on quantum fluctuations, which are left out.", "The remaining notes are on the crystal's structure and ground state.", "Without a U, the gap in r²SCAN of a compound with moments on an open d shell can be several times too narrow."]}, "run_times": {"this_property": ["r²SCAN single point, 18 runs (spin-polarised): from 29 s (18 atoms, 60 k-points) to 2.0 min (36 atoms, 40 k-points) on 16 vCPUs, summing to 24 min.", "UppASD, classical Heisenberg Monte Carlo temperature scan with the model's ground state (2 spins and 16 couplings per cell, supercells of some thousands of spins): 27 s on 16 vCPUs (Intel Xeon).", "Together these used 6.4 vCPU-hours."]}}